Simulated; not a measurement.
{"formula": "SiAs2", "space_group": "Pa-3", "property": "Seebeck coefficient against doping and temperature", "of": {"carriers": "holes"}, "method": {"name": "Boltzmann equation at a constant relaxation time, on HSE06's bands with spin–orbit coupling, as our own script fitted them to its levels and r²SCAN's", "program": "The DFT code and BoltzTraP2 26.3.1", "known_error": "In our tests on five undoped semimetals at 300 K, it had the wrong sign in two, and missed the measured coefficients by 8 to 79 μV/K, while it gave another, Fe₂VAl, a false gap of about 1 eV. In later tests with the DFT code on ScAs and WSi₂, whose bands overlap by over 1 eV, it had the right signs, and missed their small coefficients by up to 7 μV/K. Our only test on a doped crystal whose bands overlap by over 0.1 eV in r²SCAN was Cu₃SbSe₄, which is really a semiconductor, and there it missed measured coefficients by up to 370 μV/K."}, "notes": ["Each mass is that of one parabolic band with as many holes and the same conductivity or Seebeck coefficient. Those are of the holes alone, and count the undoped crystal's own among them.", "While one sign of carrier conducts, the coefficient depends on how the relaxation time changes with energy, and not on its length. The second set of values has scattering in proportion to the density of states, which in doped crystals missed measurements by more, nearly always falling short, and sometimes had the wrong sign. Among undoped semimetals it had the measured sign in CoSi, NbP, NbAs, TaAs and ScAs, but on r²SCAN's bands not in Fe₂VAl.", "Doping only moves the Fermi level in the static crystal's bands, which is crude at 10²¹ per cm³. Phonon drag and polarons are left out, and whether the crystal can be so doped or so heated isn't calculated.", "The remaining notes are on the crystal's structure and ground state.", "A real form can lie above another if it is made at high pressure or temperature. DFT can also misrank two forms, as r²SCAN puts rutile above anatase, and hcp Co above bcc."], "caution": "Some of these results are doubtful; see the notes after them.", "structure": {"cell": {"a": 6.055}, "sites": [["Si", "4a", 0, 0, 0], ["As", "8c", 0.3853, 0.3853, 0.3853]], "relaxed_in": "r²SCAN", "starting_structure": "a calculated one from the Materials Project"}, "values": {"net_doping_per_cm3": [1e+18, 1e+19, 1e+20, 1e+21], "seebeck_coefficient_microvolt_per_K": {"300 K": [6, 6, 6, 3], "600 K": [11, 11, 11, 8], "900 K": [12, 12, 12, 12]}, "seebeck_coefficient_with_scattering_by_density_of_states_microvolt_per_K": {"300 K": [5, 5, 4, -3], "600 K": [3, 3, 3, -5], "900 K": [-5, -5, -4, -5]}, "conductivity_over_relaxation_time_1e18_per_ohm_m_s": {"300 K": [190, 190, 190, 210], "600 K": [190, 190, 190, 210], "900 K": [190, 190, 190, 210]}, "undoped_seebeck_coefficient_microvolt_per_K": {"300 K": 6, "600 K": 11, "900 K": 12}, "undoped_seebeck_coefficient_with_scattering_by_density_of_states_microvolt_per_K": {"300 K": 5, "600 K": 3, "900 K": -5}, "undoped_conductivity_over_relaxation_time_1e18_per_ohm_m_s": {"300 K": 190, "600 K": 190, "900 K": 190}, "undoped_carriers_of_each_sign_per_cm3": {"300 K": 7.9e+20, "600 K": 8.1e+20, "900 K": 8.4e+20}, "fermi_level_below_the_valence_band_top_eV": {"300 K": [0.23, 0.23, 0.24, 0.37], "600 K": [0.23, 0.23, 0.24, 0.37], "900 K": [0.22, 0.23, 0.24, 0.37]}, "conductivity_mass_in_electron_masses": {"300 K": [0.23, 0.23, 0.23, 0.27], "600 K": [0.24, 0.24, 0.24, 0.28], "900 K": [0.25, 0.25, 0.26, 0.29]}, "seebeck_mass_in_electron_masses": {"300 K": [0.9, 0.9, 0.88, 0.66], "600 K": [0.89, 0.89, 0.87, 0.71], "900 K": [0.88, 0.87, 0.86, 0.75]}, "highest_power_factor_over_relaxation_time_1e10_W_per_m_K2_s": {"300 K": 0.76, "600 K": 2.2, "900 K": 3.2}, "doping_at_that_power_factor_per_cm3": {"300 K": 1e+17, "600 K": 1e+17, "900 K": 6e+20}, "seebeck_coefficient_at_that_power_factor_microvolt_per_K": {"300 K": 6, "600 K": 11, "900 K": 13}, "overlap_of_these_bands_eV": 0.73}, "ground_state": {"method": "r²SCAN", "program": "dft", "energy_above_hull_meV_per_atom": 146, "magnetic_order": "none"}, "notes_on_the_results": {"notes": ["The bands are r²SCAN's, corrected by a fit to HSE06's own levels at 34 k-points. Near the edges the fit misses a point that is left out of it by about 3 meV, on average.", "The bands have an overlap of 0.73 eV, against an overlap of 0.74 eV in r²SCAN with spin–orbit coupling. A narrow gap or an overlap can change much with the method, and these results with it.", "Within 0.3 eV of their top, the valence bands have maxima at X (3 valleys, shared by 2 bands), at a point near k = (0.23, 0, 0) (6 valleys) and at Γ (one valley, 0.02 eV lower). Here k is in the reciprocal axes of the conventional cell. Valleys with a barrier of under 15 meV between them count as one.", "BoltzTraP2 interpolated the bands from 620 k-points that symmetry leaves distinct, and misses further points in and around the overlap by about 3 meV.", "If the real crystal has a gap, even HSE06 may leave it too narrow or closed, since the structure was relaxed without one, which can move the bonds that set it.", "The undoped crystal's own electrons and holes change the coefficient by 10 μV/K or more up to 10²¹ per cm³ at 300 K, up to 10²¹ at 600 K and up to 10²¹ at 900 K, and the second set's often at heavier doping and lower temperature too. Those values hang on the overlap, and on giving electrons and holes the same relaxation time.", "The undoped values hang on the overlap, and the coefficient above all on the assumption that electrons and holes have the same relaxation time. At 900 K the two sets disagree even in its sign, so the bands alone don't settle it.", "The highest power factor is sought among the dopings of 10¹⁷ to 10²¹ per cm³ that give the coefficient the carriers' own sign, and leave the Fermi level within 0.5 eV of the overlap. At 300 and 600 K it is still rising at one of those limits. At 300, 600 and 900 K its coefficient is under 100 μV/K in size, so the carriers' own conduction of heat would leave a poor thermoelectric.", "The remaining notes are on the crystal's structure and ground state.", "The crystal lies 146 meV per atom above another structure of this formula, one from the Materials Project in space group Pbam, whose strongest bonds, judged by their lengths, form layers."]}, "run_times": {"this_property": ["r²SCAN+SOC single point with band energies, 12 runs (12 atoms, 250 k-points): from 10 s (bands at 4 k-points) to 35 s (bands at 86 k-points) on 16 vCPUs (AMD EPYC), summing to 4.8 min.", "Gaussian-process model of a hybrid's correction to the bands, 3 runs: 1 to 2 s each on 4 vCPUs (AMD EPYC), summing to 5 s.", "HSE06+SOC single point with band energies, 3 runs (12 atoms, 3×3×3 k-mesh, light settings): from 80 s (bands at 9 k-points) to 96 s (bands at 12 k-points) on 16 vCPUs (AMD EPYC), summing to 4.5 min.", "BoltzTraP2, band interpolation and Boltzmann transport (12 atoms, 9 bands, 620 irreducible k-points): 15 s on 4 vCPUs (AMD EPYC).", "BoltzTraP2, band interpolation and search for valleys (12 atoms, 9 bands, 620 irreducible k-points): 13 s on 4 vCPUs (AMD EPYC).", "Together these used 2.5 vCPU-hours."]}}